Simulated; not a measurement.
{"formula": "Ag3SnP7", "space_group": "P2_1/m", "property": "Seebeck coefficient against doping and temperature", "of": {"carriers": "holes"}, "method": {"name": "Boltzmann equation at a constant relaxation time, on HSE06's bands with spin–orbit coupling, as our own script fitted them to its levels and r²SCAN's", "program": "The DFT code and BoltzTraP2 26.3.1", "known_error": "In our tests on 16 doped crystals with gaps under 1 eV in r²SCAN, it missed 66 measured coefficients by 20 μV/K in the median, and nine in ten by under 70. Our checks add no k-points between the lines that a note describes, so a value can occasionally be off by several times what they show, above all where many bands cross near an edge, as in a supercell."}, "notes": ["Each mass is that of one parabolic band with as many holes and the same conductivity or Seebeck coefficient. Those are of the holes alone, and count the undoped crystal's own among them.", "The values without an axis are for grains of all orientations side by side. In so low a symmetry the axes are the conductivity's principal ones, which are found anew at each doping and temperature.", "While one sign of carrier conducts, the coefficient depends on how the relaxation time changes with energy, and not on its length. The second set of values has scattering in proportion to the density of states, which in doped crystals missed measurements by more, nearly always falling short, and sometimes had the wrong sign.", "The highest power factor is sought among the dopings of 10¹⁷ to 10²¹ per cm³ that give the coefficient the carriers' own sign, and leave the Fermi level within 0.5 eV of the gap.", "Doping only moves the Fermi level in the static crystal's bands, which is crude at 10²¹ per cm³. Phonon drag and polarons are left out, and whether the crystal can be so doped or so heated isn't calculated."], "caution": "Some of these results are doubtful; see the notes after them.", "structure": {"cell": {"a": 6.387, "b": 11.139, "c": 6.539, "beta": 108.28}, "sites": [["Ag", "2e", 0.0745, 0.25, 0.3252], ["Ag", "4f", 0.3084, 0.6033, 0.684], ["Sn", "2e", 0.6922, 0.25, 0.9569], ["P", "2e", 0.2695, 0.25, 0.7257], ["P", "4f", 0.1664, 0.081, 0.8412], ["P", "4f", 0.1958, 0.5901, 0.2833], ["P", "4f", 0.2788, 0.0888, 0.195]], "relaxed_in": "r²SCAN", "starting_structure": "a measured one from the Crystallography Open Database"}, "values": {"net_doping_per_cm3": [1e+18, 1e+19, 1e+20, 1e+21], "seebeck_coefficient_microvolt_per_K": {"300 K": [512, 316, 143, 44], "600 K": [617, 420, 231, 85], "900 K": [626, 479, 286, 118]}, "seebeck_coefficient_with_scattering_by_density_of_states_microvolt_per_K": {"300 K": [452, 257, 86, 22], "600 K": [548, 351, 165, 41], "900 K": [536, 409, 218, 64]}, "seebeck_coefficient_by_axis_microvolt_per_K": {"best conducting": {"300 K": [519, 323, 149, 30], "600 K": [614, 417, 225, 65], "900 K": [637, 466, 271, 95]}, "second": {"300 K": [506, 312, 145, 56], "600 K": [631, 434, 248, 107], "900 K": [646, 504, 311, 144]}, "third": {"300 K": [492, 295, 109, 80], "600 K": [607, 411, 231, 125], "900 K": [543, 499, 312, 154]}}, "conductivity_over_relaxation_time_1e18_per_ohm_m_s": {"300 K": [0.045, 0.44, 4.2, 31], "600 K": [0.039, 0.38, 3.7, 30], "900 K": [0.036, 0.34, 3.3, 28]}, "conductivity_over_relaxation_time_by_axis_1e18_per_ohm_m_s": {"best conducting": {"300 K": [0.086, 0.86, 8.3, 58], "600 K": [0.076, 0.76, 7.3, 53], "900 K": [0.067, 0.65, 6.3, 47]}, "second": {"300 K": [0.027, 0.27, 2.5, 24], "600 K": [0.024, 0.24, 2.4, 24], "900 K": [0.025, 0.23, 2.3, 23]}, "third": {"300 K": [0.021, 0.21, 1.7, 13], "600 K": [0.015, 0.15, 1.4, 14], "900 K": [0.016, 0.14, 1.4, 14]}}, "undoped_seebeck_coefficient_microvolt_per_K": {"600 K": -208, "900 K": -128}, "undoped_seebeck_coefficient_with_scattering_by_density_of_states_microvolt_per_K": {"600 K": -432, "900 K": -261}, "undoped_seebeck_coefficient_by_axis_microvolt_per_K": {"best conducting": {"600 K": 197, "900 K": 156}, "second": {"600 K": -765, "900 K": -494}, "third": {"600 K": -111, "900 K": -119}}, "undoped_conductivity_over_relaxation_time_1e18_per_ohm_m_s": {"600 K": 0.0002, "900 K": 0.013}, "undoped_conductivity_over_relaxation_time_by_axis_1e18_per_ohm_m_s": {"best conducting": {"600 K": 0.00027, "900 K": 0.017}, "second": {"600 K": 0.00022, "900 K": 0.013}, "third": {"600 K": 0.00011, "900 K": 0.0078}}, "undoped_carriers_of_each_sign_per_cm3": {"600 K": 2100000000000000.0, "900 K": 1.5e+17}, "fermi_level_below_the_valence_band_top_eV": {"300 K": [-0.09, -0.03, 0.06, 0.24], "600 K": [-0.24, -0.12, 0.01, 0.23], "900 K": [-0.41, -0.24, -0.05, 0.21]}, "conductivity_mass_in_electron_masses": {"300 K": [0.63, 0.63, 0.68, 0.9], "600 K": [0.73, 0.73, 0.76, 0.94], "900 K": [0.83, 0.83, 0.85, 1.0]}, "seebeck_mass_in_electron_masses": {"300 K": [1.2, 1.2, 1.2, 1.5], "600 K": [1.3, 1.3, 1.3, 1.5], "900 K": [1.4, 1.4, 1.4, 1.5]}, "highest_power_factor_over_relaxation_time_1e10_W_per_m_K2_s": {"300 K": 8.5, "600 K": 25, "900 K": 41}, "doping_at_that_power_factor_per_cm3": {"300 K": 1e+20, "600 K": 4e+20, "900 K": 6e+20}, "seebeck_coefficient_at_that_power_factor_microvolt_per_K": {"300 K": 120, "600 K": 134, "900 K": 150}, "gap_of_these_bands_eV": 1.09}, "ground_state": {"method": "r²SCAN", "program": "dft", "energy_above_hull_meV_per_atom": 0, "magnetic_order": "none"}, "notes_on_the_results": {"notes": ["The bands are r²SCAN's, corrected by a fit to HSE06's own levels at 37 k-points. Near the edges the fit misses a point that is left out of it by about 5 meV, on average.", "The bands have a gap of 1.09 eV, against a gap of 0.71 eV in r²SCAN with spin–orbit coupling.", "Within 0.3 eV of their top, the valence bands have maxima at a point near k = (0.55, 0, −0.38) (2 valleys) and at the zone-boundary point k = (0.5, 0, −0.5) (one valley, 0.14 eV lower). Here k is in the reciprocal axes of the conventional cell. Valleys with a barrier of under 15 meV between them count as one. Where two bands cross, the interpolation can make the crossing look like a valley.", "The sums count the calculated bands' states within 1.2 eV of the band edges, with BoltzTraP2's limit on the Fermi function's argument (fd._FD_XMAX) set to 60. For the second set, our script finds the mean squared velocity at each energy in bins of 0.005 meV, on up to eight randomly shifted k-meshes.", "BoltzTraP2 interpolated the bands from 1,041 k-points that symmetry leaves distinct, and misses further points near the edges by about 1 meV. The crystal's lattice planes lie up to 11.1 Å apart, so each k-point near a band edge was put on a line of 12 across the zone, at right angles to those planes. As a check, the sums were repeated with lines of half as many, and with a Fourier series that is smoother from one line to the next, each time with other random shifts. That changes the given tables of Seebeck coefficients and conductivities by 2% or less, with a coefficient's size taken as at least 86 μV/K and at most 500.", "The undoped crystal's own electrons and holes change the coefficient by 10 μV/K or more up to 10¹⁸ per cm³ at 900 K, and the second set's often at heavier doping and lower temperature too. Those values hang on the gap, and on giving electrons and holes the same relaxation time.", "The undoped values hang on the gap, and the coefficient above all on the assumption that electrons and holes have the same relaxation time. At 600 K they hold only for a perfect crystal, since a real one's defects can outnumber so few carriers. At 300 K so few carriers cross the gap that they aren't given.", "The remaining notes are on the crystal's structure and ground state.", "At its size, the gap in r²SCAN is typically 20 to 40% too narrow, by our tests, and can be under half the real one."]}, "run_times": {"this_property": ["r²SCAN+SOC single point with band energies, 10 runs (22 atoms, 48 k-points): from 30 s (bands at 7 k-points) to 90 s (bands at 58 k-points) on 16 vCPUs (AMD EPYC), summing to 10 min.", "Gaussian-process model of a hybrid's correction to the bands, 3 runs: 2 s each on 4 vCPUs (AMD EPYC), summing to 6 s.", "HSE06+SOC single point with band energies, 5 runs (22 atoms, 12 k-points, bands at 6 k-points, light settings): 76 to 92 s each on 32 vCPUs (AMD EPYC), summing to 7.1 min.", "r²SCAN+SOC single point with band energies, 9 runs (22 atoms, 48 k-points): from 61 s to 6.0 min (both of those: bands at 68 k-points) on 16 vCPUs (Intel Xeon), summing to 23 min.", "BoltzTraP2, band interpolation and Boltzmann transport, 3 runs (22 atoms, 12 bands): from 10 s (1,041 irreducible k-points) to 11 s (929 irreducible k-points) on 4 vCPUs (AMD EPYC), summing to 31 s.", "BoltzTraP2, band interpolation and search for valleys (22 atoms, 12 bands, 438 irreducible k-points): 3 s on 4 vCPUs (AMD EPYC).", "Together these used 13 vCPU-hours."]}}